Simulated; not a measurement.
{"formula": "Ir3Te2Se4", "space_group": "C2/m", "property": "Mössbauer parameters", "of": {"nucleus": "193Ir"}, "method": {"name": "r²SCAN", "program": "dft", "known_error": "These runs use's own PAW data, which differ from the ground state's."}, "notes": ["Spin–orbit coupling is left out, which can move the gradients at and beside Ir and Te. In our tests it moved some heavy elements' by next to nothing, and Bi's in Bi₂Se₃ by over half."], "structure": {"cell": {"a": 19.121, "b": 3.845, "c": 5.097, "beta": 90.25}, "sites": [["Ir", "2a", 0, 0, 0], ["Ir", "4i", 0.3451, 0, 0.4942], ["Te", "4i", 0.218, 0, 0.2491], ["Se", "4i", 0.1172, 0, 0.7866], ["Se", "4i", 0.4586, 0, 0.7209]], "relaxed_in": "r²SCAN", "starting_structure": "a calculated one from the Open Quantum Materials Database"}, "values": {"sites": {"Ir1": {"isomer_shift_mm_per_s": -0.83, "quadrupole_splitting_mm_per_s": 1.41, "Vzz_1e21_V_per_m2": 8.71, "asymmetry": 0.56, "Vzz_axis": "along c"}, "Ir2": {"isomer_shift_mm_per_s": -0.6, "quadrupole_splitting_mm_per_s": -1.73, "Vzz_1e21_V_per_m2": -11.0, "asymmetry": 0.38, "Vzz_axis": "along b"}}, "mean_isomer_shift_mm_per_s": -0.67}, "ground_state": {"method": "r²SCAN", "program": "dft", "energy_above_hull_meV_per_atom": 28, "magnetic_order": "none"}, "notes_on_the_results": {"notes": ["The parameters are for atoms at rest. Velocities are for the γ ray of 73 keV. The splitting has the sign of eQVzz, for the ground level's tabulated quadrupole moment Q of +751 mb (Stone, IAEA, INDC(NDS)-0833, 2021). A site's number counts its element's sites in the structure's order.", "By Löwdin's projections in the DFT code, Ir1's d orbitals hold 7.92 electrons, and dxy + dx²−y² − (dxz + dyz)/2 − dz² is −0.01, with z along the axis of Vzz; Ir2's d orbitals hold 8.05 electrons, and dxy + dx²−y² − (dxz + dyz)/2 − dz² is −0.01, with z along the axis of Vzz. These counts move charge from anions to cations, so they compare only between sites with like neighbours, and to about 0.03 electron. A positive imbalance makes Vzz more positive, but uneven p orbitals, which aren't counted, often outweigh it.", "The isomer shift is against Ir metal, from the density at the nucleus by a straight line that is fitted to the measured shifts of 7 sites. So few sites make the known error itself unsure, and five of them are complex ions, which we calculated in salts of our own choice."]}, "run_times": {"this_property": ["r²SCAN single point with electric field gradients (9 atoms, 1,980 k-points): 36 s on 16 vCPUs (Intel Xeon).", "r²SCAN single point with electric field gradients on a coarser k-mesh as a check (9 atoms, 1,120 k-points): 76 s on 4 vCPUs (Intel Xeon).", "r²SCAN single point (9 atoms, 480 k-points): 17 s on 16 vCPUs (AMD EPYC).", "Together these used 19 vCPU-minutes."]}}